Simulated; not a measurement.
{"material": "amorphous ZrO₂", "defect": "interstitial Cu", "method": "These results are calculated by density functional theory, in the hybrid HSE06 unless a key names another functional. The film is modelled by 6 periodic cells, with no surface, which were chosen from 12 for a low energy and a wide gap. First the learned potential PET-MAD-S 1.6 quenched them from the melt at about 70 K/ps, with springs to keep hot anions from pairing. r²SCAN then aged each by keeping whichever of over 100 local disturbances lowered it, and r²SCAN+rVV10 relaxed it to zero stress. Plain r²SCAN then relaxed its atoms once more. Each site is a random hollow of a cell. The film only relaxes about the defect, and isn't melted or annealed with it, so an impurity that was there during growth may be bonded otherwise. The search can move the defect by a bond or more, and to another place at each charge. Our plane-wave PAW DFT code relaxed each charge at fixed volume and spin, first in r²SCAN (500 eV) from distorted starts and from the neighbouring charges' structures, and then in HSE06 (450 eV) from the best of those, at Γ. Spin–orbit coupling and zero-point motion are left out. Charged cells have Kumagai and Oba's correction, and vertical levels that of Gake et al., both in our own code, with the film's dielectric constants from perturbation theory in r²SCAN, at Γ in one to three of its cells.", "known_error": "In our tests, mostly on vacancies, H and main-group guests in oxides and nitrides, a site's thermodynamic level in HSE06 moved by 0.05 eV in VASP at the same structures (root mean square), by 0.2 in a cell four times as large, and by 0.2 with 60% more starts, which moved a mean of six sites by 0.1. Most hardly moved, and a few by 1 eV or more. Those starts moved HSE06's vertical levels by 0.4 eV, and formation energies in both HSE06 and r²SCAN by 0.2, apart from two sites in Si₃N₄. Where we compared them, HSE06's gaps of such cells lay from about 1.5 eV under measured ones (SiO₂ and AlN) to about 1 over (Nb₂O₅), so whether a level near an edge is in a real film's gap isn't settled.", "check_against_measurements": "In HSE06, eleven vertical levels in amorphous oxides were 0.9 eV from measured absorption, photoemission and detrapping energies (root mean square), which misses our bar of 0.6, though an absorption also has the attraction that these leave out. The error in a change was 1.2 eV, against 2.1 for predicting none. HSE06's thermodynamic levels in two silicate glasses failed against redox potentials in melts: under 80% of pairs were in order, and changes were worse than predicting none. A melt compensates each charge and these cells don't, and the errors follow the defect's charge, by about 1 eV for each unit.", "definitions": "A level is the Fermi level at which two relaxed charges are equal in energy, whatever barrier lies between them. A vertical level keeps the atoms of its first charge, and has no attraction between electron and hole. Each method's edges are its own highest filled and lowest empty levels of the same cell with nothing added. They can be tail states, and they and the film's own traps can lie on the miscoordinated atoms that a fast quench leaves. U is the level at which a charge gains an electron less that at which it loses one. It is given only at sites where every carrier is on or beside the defect, and the spin on the Cu changes in both steps with no bond between anions made or broken, so its mean needn't be the difference of the mean levels. A carrier counts as spread if under about half of it lies in a sphere of 15 atoms' volume. So small a cell can't hold a shallow, hydrogen-like state. A state with no unpaired electron is spin-restricted. Each method has its own state of each charge, which is the lowest that it found, except that one with a spread carrier has to be 0.7 eV lower to count, and one with a carrier trapped elsewhere 0.5 eV. Charges that weren't tried can be lower, as the film itself can trap further carriers. A bond is any contact within 0.45 Å of the covalent radii's sum that no third atom bridges at over 80°. Formation energies have the Fermi level at the method's own valence edge, and exchange atoms with fcc Cu. They leave out what the glass itself gained, where undoing the defect shows a gain. If the Cu held all the change, its formal valence would be the charge. An atom's spin or share is that in its Voronoi cell.", "charges_tried": ["+3", "+2", "+1", "0", "−1"], "site": "3 of 6", "place_angstrom": [3.36, 10.94, 1.11], "the_host_cells_atoms_by_number_of_bonds_in_r2scan": {"O": {"2": 2, "3": 44, "4": 26}, "Zr": {"5": 1, "6": 14, "7": 17, "8": 4}}, "structure_before_relaxing_made_from_the_r2scan_host": {"lattice_angstrom": [[10.934, -0.122, 0.162], [-0.114, 11.28, 0.072], [0.161, 0.07, 10.862]], "positions_angstrom": {"O1": [3.13, 9.31, 3.2], "O2": [2.6, 5.38, 9.8], "O3": [5.47, 4.79, 5.38], "O4": [10.8, 6.61, 10.31], "O5": [4.55, 7.03, 3.26], "O6": [2.62, 10.76, 8.12], "O7": [4.6, 0.75, 9.43], "O8": [3.43, 4.46, 2.07], "O9": [6.38, 7.21, 7.99], "O10": [10.29, 1.44, 11.53], "O11": [7.09, 6.42, 3.68], "O12": [6.81, 1.28, 4.74], "O13": [9.45, -0.11, 6.65], "O14": [0.7, 9.49, 3.93], "O15": [7.52, 9.7, 7.96], "O16": [8.4, 7.69, 9.93], "O17": [2.09, 2.19, 8.44], "O18": [2.09, 0.56, 2.9], "O19": [9.95, 2.79, 7.47], "O20": [8.09, 10.7, 4.19], "O21": [4.83, 9.09, 8.9], "O22": [7.8, 10.85, 10.19], "O23": [1.36, 7.56, 6.01], "O24": [4.35, 2.72, 0.36], "O25": [3.5, 4.63, 7.32], "O26": [9.49, 7.07, 3.08], "O27": [10.01, 9.75, 10.71], "O28": [7.24, 2.45, 10.12], "O29": [2.85, 8.97, 0.73], "O30": [9.56, 6.37, 6.43], "O31": [8.59, 5.69, 1.14], "O32": [11.3, 3.45, 9.98], "O33": [6.01, 9.33, 2.89], "O34": [0.92, 5.54, 1.14], "O35": [10.4, 11.09, 2.65], "O36": [4.42, 11.37, 4.52], "O37": [10.81, 5.21, 4.39], "O38": [1.76, 3.09, 3.58], "O39": [4.76, 0.81, 1.92], "O40": [8.69, 3.93, 5.16], "O41": [4.44, 7.04, 6.27], "O42": [0.84, 10.7, 6.16], "O43": [-0.87, 3.77, 2.12], "O44": [10.79, 1.36, 4.8], "O45": [3.03, 5.32, 4.55], "O46": [4.48, 3.01, 3.83], "O47": [6.97, 3.86, 3.37], "O48": [7.43, 1.69, 7.17], "O49": [7.08, 4.29, 7.31], "O50": [3.61, 6.7, 0.73], "O51": [1.58, 7.08, 3.39], "O52": [0.49, 8.33, 1.2], "O53": [8.52, -2.15, 1.88], "O54": [2.6, 1.38, 5.91], "O55": [9.32, 8.7, 5.12], "O56": [7.27, 0.68, 1.59], "O57": [3.28, 9.25, 5.98], "O58": [-0.09, 0.63, 8.6], "O59": [2.0, -0.06, 10.96], "O60": [5.85, 5.12, 1.22], "O61": [8.75, 4.98, 9.45], "O62": [4.89, 2.57, 6.55], "O63": [2.16, 8.43, 9.18], "O64": [5.61, 5.13, 9.49], "O65": [1.75, 2.48, 11.95], "O66": [5.15, 10.12, 0.27], "O67": [11.18, 5.35, 8.0], "O68": [6.61, 9.12, 5.47], "O69": [5.36, 10.92, 7.0], "O70": [6.27, 7.72, 11.27], "O71": [10.48, 8.63, 8.12], "O72": [1.26, 3.57, 6.27], "Zr73": [6.75, 3.14, 5.47], "Zr74": [9.7, 6.71, 8.46], "Zr75": [10.09, 10.6, 4.74], "Zr76": [8.11, 3.04, 8.47], "Zr77": [9.52, 7.8, 0.93], "Zr78": [0.22, 1.96, 2.57], "Zr79": [1.01, 1.56, 10.16], "Zr80": [1.61, 5.07, 3.0], "Zr81": [6.15, 0.06, 3.25], "Zr82": [8.96, -0.27, 1.03], "Zr83": [0.53, 1.47, 6.7], "Zr84": [10.26, 4.59, 0.39], "Zr85": [1.49, 9.95, 1.99], "Zr86": [1.77, 4.26, 8.33], "Zr87": [3.31, 3.48, 5.48], "Zr88": [4.24, 4.82, 10.97], "Zr89": [5.41, 5.53, 7.36], "Zr90": [6.99, 5.89, -0.26], "Zr91": [7.69, 8.39, 3.82], "Zr92": [8.64, 5.02, 3.35], "Zr93": [4.13, 0.97, 7.46], "Zr94": [3.44, 10.21, 9.93], "Zr95": [5.26, 5.06, 3.3], "Zr96": [5.36, 8.72, 6.94], "Zr97": [4.59, 8.38, 1.72], "Zr98": [3.38, 2.28, 2.22], "Zr99": [1.96, 7.23, 10.82], "Zr100": [10.34, 4.45, 6.24], "Zr101": [7.32, 11.15, 6.26], "Zr102": [2.62, 10.86, 4.73], "Zr103": [10.79, 7.36, 4.73], "Zr104": [9.37, 10.25, 8.75], "Zr105": [3.12, 7.51, 4.69], "Zr106": [1.57, 9.12, 7.35], "Zr107": [6.62, 9.15, 9.83], "Zr108": [5.93, 1.19, 10.98], "Cu109": [3.36, 10.94, 1.11]}}, "gap_in_hse06_ev": 5.15, "gap_in_r2scan_ev": 3.99, "levels": [{"charges": "+3/+2", "above_valence_edge_in_hse06_ev": 0.46, "below_conduction_edge_in_hse06_ev": 4.68, "above_valence_edge_in_r2scan_ev": 0.14}, {"charges": "+2/+1", "above_valence_edge_in_hse06_ev": 1.56, "below_conduction_edge_in_hse06_ev": 3.58, "above_valence_edge_in_r2scan_ev": 0.74}, {"charges": "+1/0", "above_valence_edge_in_hse06_ev": 4.33, "below_conduction_edge_in_hse06_ev": 0.82, "above_valence_edge_in_r2scan_ev": 3.49}, {"charges": "0/−1", "above_valence_edge_in_hse06_ev": 3.87, "below_conduction_edge_in_hse06_ev": 1.28, "above_valence_edge_in_r2scan_ev": 3.04}, {"charges": "+1/−1", "above_valence_edge_in_hse06_ev": 4.1, "below_conduction_edge_in_hse06_ev": 1.05, "above_valence_edge_in_r2scan_ev": 3.27}], "vertical_levels": [{"from_charge": "+3", "to_charge": "+2", "above_valence_edge_in_hse06_ev": 2.08, "below_conduction_edge_in_hse06_ev": 3.06}, {"from_charge": "+2", "to_charge": "+1", "above_valence_edge_in_hse06_ev": 3.38, "below_conduction_edge_in_hse06_ev": 1.77}, {"from_charge": "+1", "to_charge": "+2", "above_valence_edge_in_hse06_ev": 0.37, "below_conduction_edge_in_hse06_ev": 4.77}, {"from_charge": "0", "to_charge": "+1", "above_valence_edge_in_hse06_ev": 2.98, "below_conduction_edge_in_hse06_ev": 2.16}, {"from_charge": "−1", "to_charge": "0", "above_valence_edge_in_hse06_ev": 2.83, "below_conduction_edge_in_hse06_ev": 2.31}], "u_by_charge_in_hse06_ev": {"+2": 1.1, "+1": 2.77, "0": -0.46}, "states_in_hse06": [{"charge": "+3", "unpaired_electrons": 0, "carriers": "on or beside the defect", "lowest_of_the_charges_tried_at_fermi_levels": "below 0.46 eV", "formation_energy_in_r2scan_ev": -1.79, "correction_included_in_hse06_ev": 1.15, "bonds_of_the_added_Cu": "O at 1.78, O at 1.78, O at 1.83, O at 1.86 Å", "other_minima": [{"uncorrected_energy_over_this_in_hse06_ev": 0.4, "unpaired_electrons": 2}], "unpaired_electrons_tried_in_either_method": [0, 2], "starts": {"HSE06": 2, "r²SCAN": 23}, "largest_force_ev_per_angstrom": 0.043, "relaxed_positions_of_atoms_that_moved_over_0.15_angstrom": {"O2": [2.56, 5.52, 9.75], "O7": [4.7, 0.88, 9.26], "O10": [10.46, 1.43, 11.69], "O17": [2.35, 2.23, 8.63], "O24": [4.68, 2.66, 0.31], "O28": [7.47, 2.32, 10.11], "O36": [4.39, 11.39, 4.71], "O38": [1.53, 3.08, 3.04], "O43": [-1.1, 3.75, 2.04], "O46": [4.31, 2.94, 3.85], "O50": [3.48, 6.69, 0.82], "O56": [7.35, 0.66, 1.71], "O59": [2.09, 0.07, 10.92], "O65": [2.49, 2.91, 11.14], "O69": [5.51, 10.79, 7.01], "Zr78": [-0.07, 2.01, 2.69], "Zr93": [4.2, 0.79, 7.14], "Zr108": [6.23, 1.01, 11.01], "Cu109": [3.36, 13.39, -0.81]}}, {"charge": "+2", "unpaired_electrons": 1, "carriers": "on or beside the defect", "lowest_of_the_charges_tried_at_fermi_levels": "above 0.46 eV and below 1.56 eV", "formation_energy_in_r2scan_ev": -1.66, "correction_included_in_hse06_ev": 0.66, "bonds_of_the_added_Cu": "O at 1.98, O at 1.99, O at 2.10, O at 2.10, O at 2.35 Å", "atoms_with_most_spin": [{"atom": "Cu109", "spin": 0.71}], "unpaired_electrons_tried_in_either_method": [1], "starts": {"HSE06": 2, "r²SCAN": 17}, "largest_force_ev_per_angstrom": 0.029, "relaxed_positions_of_atoms_that_moved_over_0.15_angstrom": {"O3": [5.43, 4.61, 5.43], "O7": [4.68, 0.83, 9.27], "O9": [6.33, 7.07, 8.19], "O24": [4.29, 2.72, 0.19], "O28": [7.11, 2.38, 9.97], "O36": [4.39, 11.36, 4.71], "O62": [4.85, 2.61, 7.04], "O64": [5.5, 4.8, 9.42], "O68": [6.73, 9.0, 5.53], "O69": [5.53, 10.77, 7.0], "Zr93": [4.18, 0.73, 7.17], "Zr96": [5.48, 8.62, 6.99], "Zr108": [6.07, 0.98, 11.02], "Cu109": [4.67, 14.0, -1.67]}}, {"charge": "+1", "unpaired_electrons": 0, "carriers": "on or beside the defect", "lowest_of_the_charges_tried_at_fermi_levels": "above 1.56 eV and below 4.10 eV", "formation_energy_in_r2scan_ev": -0.91, "correction_included_in_hse06_ev": 0.25, "bonds_of_the_added_Cu": "O at 1.84, O at 1.86, O at 2.07 Å", "unpaired_electrons_tried_in_either_method": [0, 2], "starts": {"HSE06": 1, "r²SCAN": 16}, "largest_force_ev_per_angstrom": 0.021, "relaxed_positions_of_atoms_that_moved_over_0.15_angstrom": {"Zr93": [4.2, 0.83, 7.27], "Zr108": [6.06, 1.06, 10.97], "Cu109": [3.3, 13.63, -1.08]}}, {"charge": "0", "unpaired_electrons": 1, "carriers": "on or beside the defect", "formation_energy_in_r2scan_ev": 2.58, "bonds_of_the_added_Cu": "O at 1.98, O at 2.03, O at 2.11 Å", "atoms_with_most_spin": [{"atom": "Cu109", "spin": 0.34}, {"atom": "Zr88", "spin": 0.14, "from_the_added_atom_angstrom": 2.8, "bonds": "O at 2.04, O at 2.08, O at 2.09, O at 2.13, O at 2.19, O at 2.20 Å"}, {"atom": "Zr86", "spin": 0.14, "from_the_added_atom_angstrom": 2.8, "bonds": "O at 2.03, O at 2.04, O at 2.05, O at 2.14, O at 2.18, O at 2.27 Å"}], "unpaired_electrons_tried_in_either_method": [1], "starts": {"HSE06": 1, "r²SCAN": 19}, "largest_force_ev_per_angstrom": 0.023, "relaxed_positions_of_atoms_that_moved_over_0.15_angstrom": {"O2": [2.56, 5.64, 9.7], "O17": [1.95, 2.14, 8.37], "Zr93": [4.21, 0.85, 7.25], "Cu109": [3.35, 13.72, -1.18]}}, {"charge": "−1", "unpaired_electrons": 0, "carriers": "on or beside the defect", "lowest_of_the_charges_tried_at_fermi_levels": "above 4.10 eV", "formation_energy_in_r2scan_ev": 5.62, "correction_included_in_hse06_ev": -0.1, "bonds_of_the_added_Cu": "O at 2.00, O at 2.05, Zr at 2.63, Zr at 2.81, Zr at 2.90 Å", "unpaired_electrons_tried_in_either_method": [0], "starts": {"HSE06": 1, "r²SCAN": 15}, "largest_force_ev_per_angstrom": 0.041, "relaxed_positions_of_atoms_that_moved_over_0.15_angstrom": {"O2": [2.57, 5.63, 9.69], "O17": [1.73, 2.09, 8.21], "O24": [4.66, 2.73, 0.57], "Cu109": [3.45, 13.77, -1.07]}}]}